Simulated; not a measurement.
{"formula": "Na2BeO2", "space_group": "P2_1/c", "property": "effective masses", "method": {"name": "r²SCAN without spin–orbit coupling or phonons, as the bare bands' conductivity masses, averaged over each edge's carriers at 300 K", "program": "The DFT code and BoltzTraP2 26.3.1", "known_error": "We have no test on bands as narrow as its holes', whose masses depend strongly on the functional, and whose real carriers often hop as small polarons, while in our tests the electrons' masses of 12 semiconductors were 8% off HSE06's."}, "notes": ["A carrier's mass is the harmonic mean over directions.", "The distance to the next band is the least at one k-point, among the states within 0.1 eV of the edge.", "A density-of-states mass gives the effective density of states at 300 K, and can lie under the conductivity mass where a band isn't parabolic.", "Coordinates of k are in the reciprocal axes of the conventional cell.", "The remaining notes are on the crystal's structure and ground state.", "A measured crystal that otherwise matches it is reported with a distortion to a lower symmetry, which the calculated one lacks.", "The gap in r²SCAN is typically 20 to 30% too narrow, by our tests."], "caution": "Some of these results are doubtful; see the notes after them.", "structure": {"cell": {"a": 7.84, "b": 5.279, "c": 12.785, "beta": 118.4}, "sites": [["Na", "4e", 0.0729, 0.0516, 0.1257], ["Na", "4e", 0.1757, 0.5564, 0.2652], ["Na", "4e", 0.3539, 0.6689, 0.5343], ["Na", "4e", 0.4193, 0.1187, 0.6674], ["Be", "4e", 0.0896, 0.0428, 0.4609], ["Be", "4e", 0.2604, 0.1181, 0.3771], ["O", "4e", 0.1266, 0.6153, 0.8584], ["O", "4e", 0.1315, 0.6321, 0.0771], ["O", "4e", 0.2455, 0.2245, 0.977], ["O", "4e", 0.3623, 0.1916, 0.3062]], "relaxed_in": "r²SCAN", "starting_structure": "a measured one from the Crystallography Open Database"}, "values": {"electron_mass_mₑ": 0.51, "electron_masses_by_direction_mₑ": {"at 25° from [101]": 0.48, "along b": 0.49, "at 5° from [10−1]": 0.57}, "electron_density_of_states_mass_mₑ": 0.5, "effective_density_of_conduction_states_at_300_K_per_cm3": 8.9e+18, "conduction_bottom_at": "Γ", "distance_to_the_next_conduction_band_eV": 1.02, "hole_mass_mₑ": 17, "hole_masses_by_direction_mₑ": {"at 8° from [10−1]": 8.8, "along b": 28, "at 22° from [101]": 39}, "hole_density_of_states_mass_mₑ": 14, "effective_density_of_valence_states_at_300_K_per_cm3": 1.3e+21, "valence_top_at": "zone-boundary point k = (0.5, 0, 0)", "distance_to_the_next_valence_band_eV": 0.0}, "ground_state": {"method": "r²SCAN", "program": "dft", "energy_above_hull_meV_per_atom": 0, "magnetic_order": "none"}, "notes_on_the_results": {"notes": ["A check of the slopes at some points suggests that the interpolation makes the holes about 12% too heavy.", "The remaining notes are on the crystal's structure and ground state.", "The crystal's relaxation began in space group P2_1 with 40 atoms in the primitive cell, and ended within 0.03 Å of the higher symmetry of space group P2_1/c.", "Only estimates put some other structures of this formula higher, so one may still be lower. They rest partly on a stored DFT result in the DFT code's r²SCAN+rVV10, shifted by a fit to the scale of the DFT code's r²SCAN, and partly on a structure that a learned potential relaxed, and DFT didn't."]}, "run_times": {"this_property": ["r²SCAN single point with band energies, 5 runs (40 atoms, 24 k-points): from 12 s (bands at 39 k-points) to 51 s (bands at 320 k-points) on 16 vCPUs (AMD EPYC), summing to 2.6 min.", "BoltzTraP2, band interpolation and Boltzmann transport (40 atoms, 12 bands, 373 irreducible k-points): 8 s on 4 vCPUs (AMD EPYC).", "Together these used 42 vCPU-minutes."]}}